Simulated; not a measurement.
{"material": "amorphous Hf₀.₉P₀.₁O₂.₀₅ on SiGe₃", "family": "amorphous insulators on silicon, germanium and other cubic channels", "design": {"channel": "SiGe3", "host": "Hf", "guest": "P", "share": 0.1, "nitrogen": 0}, "what": "one periodic stack of amorphous Hf₀.₉P₀.₁O₂.₀₅ and SiGe₃(001), with two interfaces", "formula": "Hf36Ge64O98P4Si24", "method": "A stack is periodic, with two abrupt interfaces on SiGe₃(001), and has no native oxide, interlayer, hydrogen or fixed charge. The insulator has just enough extra anions to take the electrons of the faces' cut bonds. The channel is an unstrained, ordered cell of eight atoms, and not a random alloy. The insulator was melted and quenched between the faces by the learned potential PET-MAD, with every mass set to 25 u, under restraints that keep the channel whole, its back bonds free of anions, the anions apart and the film unpolarised. Then r²SCAN relaxed it for up to about eight steps at one k-point, with the channel's inner planes held, and lined up the two sides by the potentials at their atoms. The insulator's edges are medians over 6 cells of the glass alone, which PET-MAD quenched and r²SCAN relaxed. They are from PBE0 with 1/ε∞ of exact exchange, in one snapshot of PET-MAD's zero-point and 300 K vibrations. The channel's edges are HSE06's at r²SCAN's lattice, with the valence edge raised as spin–orbit coupling raises r²SCAN's. The code is our DFT code, but for the channel's lattice and spin–orbit shift and the glass's ε∞, which are VASP's.", "check_against_measurements": {"summary": "This method failed its check, against internal photoemission from one group on 12 channels and photoemission from seven groups on silicon. Between channels, a change in the insulator's conduction edge over the channel's valence edge was 0.68 eV off (root mean square), where 0.5 was allowed and predicting no change gives 0.70. A change of insulator was 0.69 eV off for electrons, against 0.64, and 0.87 for holes, against 0.92. Without silica, both were about twice as far off as predicting no change. Against internal photoemission, the conduction edges of insulators other than silica lay 0.5 eV too low on silicon, on average, and 0.5 eV too high on germanium. Barriers for holes were 0.7 eV too high on average, and Al₂O₃'s and HfO₂'s on silicon 0.9 to 2.3 eV too high. Nine of the alloy channels weren't compared, SiGe among them. The channel's gap, which the barrier for electrons subtracts, is unchecked, as are the density, the permittivity and the bonds.", "properties": {}}, "caveats": ["The potential feels no long-range field, and it sets where the ions near the interface end up, and so the interface's dipole. Melting eight pairs again in r²SCAN moved their mean barriers by up to 0.7 eV, and the standard errors leave that out.", "A stack has a gap if r²SCAN gives it over 0.3 eV at its one k-point. The others are averaged in, and the mean is unsound if they are the majority.", "By our own rule, a cell is partly crystallised if its cations' strongest Bragg peak is over half a perfect crystal's. Glassy ones have 0.15 to 0.4 of it, and some lie between.", "The hybrid's gaps of these glasses can miss those of real films by about 2 eV either way. Silica's is 9.9 eV against a measured 8.9 (Afanas'ev and Stesmans, 2000)."], "this_stack": {"electron_barrier_ev": 2.091, "hole_barrier_ev": 3.49, "r2scan_gap_at_one_k_point_ev": 1.098}, "mean_of_all_stacks": {"electron_barrier_ev": 2.547, "hole_barrier_ev": 3.034, "percent_with_a_gap": 100.0}, "partly_crystallised": false, "strongest_bragg_peak_of_the_cations": 0.208, "mean_atom_of_the_channel_faces": {"bonds_to_insulator_anions": 2.125, "bonds_to_insulator_cations": 0.0, "bonds_along_the_face": 0.0, "share_with_under_four_bonds": 0.0}, "largest_force_left_ev_angstrom": 0.119, "quench_ps": 13.8, "structure_from_learned_potential": {"lattice_angstrom": [[11.229, 0.0, 0.0], [0.0, 11.229, 0.0], [0.0, 0.0, 31.595]], "sites_fractional": [["Ge", 0.991, 0.9723, 0.4402], ["Ge", 0.2678, 0.2779, 0.4496], ["Ge", 0.9691, 0.4994, 0.4468], ["Ge", 0.2221, 0.7262, 0.4511], ["Ge", 0.5244, 0.0203, 0.4401], ["Ge", 0.737, 0.2183, 0.4413], ["Ge", 0.503, 0.4677, 0.449], ["Ge", 0.7799, 0.7725, 0.44], ["Ge", 0.3691, 0.1307, 0.4017], ["Ge", 0.3808, 0.6193, 0.408], ["Ge", 0.8782, 0.1129, 0.397], ["Ge", 0.8809, 0.6304, 0.3947], ["Si", 0.1175, 0.3794, 0.4054], ["Si", 0.1332, 0.8671, 0.3989], ["Si", 0.6378, 0.372, 0.4003], ["Si", 0.6319, 0.8779, 0.3983], ["Si", 0.2512, 0.9994, 0.3575], ["Si", 0.2472, 0.5006, 0.3602], ["Si", 0.7491, 0.9976, 0.3538], ["Si", 0.7508, 0.501, 0.3558], ["Ge", 0.0035, 0.252, 0.3577], ["Ge", 0.0074, 0.7543, 0.3533], ["Ge", 0.5026, 0.2531, 0.3567], ["Ge", 0.4994, 0.7483, 0.3589], ["Ge", 0.1264, 0.1236, 0.311], ["Ge", 0.3736, 0.3764, 0.311], ["Ge", 0.1264, 0.6236, 0.311], ["Ge", 0.3736, 0.8764, 0.311], ["Ge", 0.6264, 0.1236, 0.311], ["Ge", 0.8736, 0.3764, 0.311], ["Ge", 0.6264, 0.6236, 0.311], ["Ge", 0.8736, 0.8764, 0.311], ["Ge", 0.0014, 0.9986, 0.2656], ["Ge", 0.2486, 0.2514, 0.2656], ["Ge", 0.0014, 0.4986, 0.2656], ["Ge", 0.2486, 0.7514, 0.2656], ["Ge", 0.5014, 0.9986, 0.2656], ["Ge", 0.7486, 0.2514, 0.2656], ["Ge", 0.5014, 0.4986, 0.2656], ["Ge", 0.7486, 0.7514, 0.2656], ["Ge", 0.3736, 0.1236, 0.2211], ["Ge", 0.3736, 0.6236, 0.2211], ["Ge", 0.8736, 0.1236, 0.2211], ["Ge", 0.8736, 0.6236, 0.2211], ["Si", 0.1264, 0.3764, 0.2211], ["Si", 0.1264, 0.8764, 0.2211], ["Si", 0.6264, 0.3764, 0.2211], ["Si", 0.6264, 0.8764, 0.2211], ["Si", 0.2486, 0.9986, 0.1777], ["Si", 0.2486, 0.4986, 0.1777], ["Si", 0.7486, 0.9986, 0.1777], ["Si", 0.7486, 0.4986, 0.1777], ["Ge", 0.0014, 0.2514, 0.1777], ["Ge", 0.0014, 0.7514, 0.1777], ["Ge", 0.5014, 0.2514, 0.1777], ["Ge", 0.5014, 0.7514, 0.1777], ["Ge", 0.1264, 0.1236, 0.1333], ["Ge", 0.3736, 0.3764, 0.1333], ["Ge", 0.1264, 0.6236, 0.1333], ["Ge", 0.3736, 0.8764, 0.1333], ["Ge", 0.6264, 0.1236, 0.1333], ["Ge", 0.8736, 0.3764, 0.1333], ["Ge", 0.6264, 0.6236, 0.1333], ["Ge", 0.8736, 0.8764, 0.1333], ["Ge", 0.9993, 0.0021, 0.0885], ["Ge", 0.2584, 0.2395, 0.0879], ["Ge", 0.9999, 0.4981, 0.0865], ["Ge", 0.2515, 0.7515, 0.085], ["Ge", 0.5018, 0.9948, 0.0864], ["Ge", 0.7473, 0.2547, 0.0876], ["Ge", 0.4916, 0.5075, 0.0894], ["Ge", 0.7552, 0.746, 0.0877], ["Ge", 0.371, 0.1077, 0.0385], ["Ge", 0.3736, 0.6221, 0.0382], ["Ge", 0.8694, 0.1232, 0.0438], ["Ge", 0.8714, 0.6192, 0.0392], ["Si", 0.1362, 0.3704, 0.0487], ["Si", 0.1261, 0.8844, 0.044], ["Si", 0.6189, 0.3878, 0.0492], ["Si", 0.6368, 0.8755, 0.045], ["Si", 0.2098, 0.0157, 0.9926], ["Si", 0.2351, 0.4921, 0.0005], ["Si", 0.7784, 0.972, 0.0009], ["Si", 0.7074, 0.5229, 0.0019], ["Ge", 0.0179, 0.2418, 0.0051], ["Ge", 0.995, 0.769, 0.0004], ["Ge", 0.4974, 0.2613, 0.0057], ["Ge", 0.5211, 0.7485, 0.9991], ["O", 0.3729, 0.1295, 0.9231], ["O", 0.927, 0.5577, 0.9275], ["Hf", 0.2247, 0.8751, 0.6819], ["Hf", 0.0977, 0.5844, 0.931], ["O", 0.7751, 0.5924, 0.569], ["Hf", 0.9891, 0.9818, 0.8247], ["Hf", 0.0061, 0.6806, 0.6787], ["O", 0.269, 0.7213, 0.7929], ["O", 0.9806, 0.3009, 0.9546], ["P", 0.8442, 0.2046, 0.5345], ["Hf", 0.5649, 0.1358, 0.6666], ["Hf", 0.716, 0.9899, 0.5924], ["O", 0.8741, 0.6755, 0.6347], ["Hf", 0.2486, 0.8444, 0.5683], ["O", 0.7747, 0.8151, 0.5838], ["P", 0.449, 0.9497, 0.5336], ["Hf", 0.4127, 0.9596, 0.9151], ["O", 0.4764, 0.0102, 0.8062], ["O", 0.1669, 0.0057, 0.8072], ["O", 0.3972, 0.4979, 0.6402], ["O", 0.4636, 0.7969, 0.7618], ["O", 0.3912, 0.7893, 0.6846], ["O", 0.6342, 0.2341, 0.8583], ["O", 0.0919, 0.9396, 0.5632], ["O", 0.0589, 0.8114, 0.8419], ["O", 0.4238, 0.8247, 0.5516], ["Hf", 0.0118, 0.1673, 0.91], ["O", 0.8219, 0.2481, 0.4887], ["O", 0.267, 0.9272, 0.6245], ["O", 0.7316, 0.6938, 0.4848], ["Hf", 0.6617, 0.1382, 0.9162], ["Hf", 0.8328, 0.1673, 0.7371], ["O", 0.3719, 0.3391, 0.9846], ["O", 0.1428, 0.136, 0.5998], ["O", 0.8078, 0.4536, 0.4516], ["O", 0.9485, 0.3051, 0.7271], ["O", 0.2436, 0.9393, 0.9497], ["Hf", 0.8036, 0.2195, 0.8365], ["Hf", 0.5459, 0.865, 0.7014], ["O", 0.69, 0.1068, 0.7818], ["O", 0.7947, 0.3059, 0.563], ["O", 0.7909, 0.3056, 0.7807], ["O", 0.3242, 0.0126, 0.5392], ["O", 0.2033, 0.6831, 0.8892], ["O", 0.698, 0.8121, 0.7351], ["O", 0.7308, 0.0268, 0.9574], ["Hf", 0.301, 0.3503, 0.7676], ["O", 0.6084, 0.9522, 0.6495], ["O", 0.9805, 0.0833, 0.767], ["O", 0.7353, 0.2057, 0.6866], ["O", 0.4645, 0.3171, 0.7977], ["O", 0.5541, 0.0034, 0.5563], ["Hf", 0.6127, 0.6677, 0.7807], ["O", 0.0335, 0.9956, 0.8934], ["O", 0.3322, 0.164, 0.7599], ["O", 0.9785, 0.1932, 0.5412], ["O", 0.2226, 0.2295, 0.4994], ["Hf", 0.3247, 0.9041, 0.799], ["P", 0.8464, 0.6979, 0.5871], ["O", 0.7564, 0.5694, 0.7722], ["O", 0.5135, 0.2781, 0.7129], ["O", 0.0533, 0.7661, 0.9458], ["O", 0.6427, 0.7948, 0.8237], ["O", 0.9321, 0.325, 0.6415], ["O", 0.0595, 0.8417, 0.6547], ["O", 0.7476, 0.4255, 0.968], ["Hf", 0.5092, 0.1627, 0.7674], ["O", 0.0238, 0.5188, 0.7992], ["O", 0.1008, 0.5483, 0.6503], ["O", 0.338, 0.4861, 0.728], ["O", 0.1343, 0.5997, 0.9954], ["O", 0.1787, 0.481, 0.553], ["Hf", 0.5053, 0.454, 0.6857], ["Hf", 0.2388, 0.1889, 0.6493], ["O", 0.6594, 0.1596, 0.6131], ["O", 0.4716, 0.9362, 0.4852], ["O", 0.1562, 0.2618, 0.8914], ["Hf", 0.0412, 0.9947, 0.6208], ["O", 0.9887, 0.1718, 0.845], ["O", 0.1156, 0.1229, 0.9751], ["O", 0.311, 0.8974, 0.8678], ["O", 0.4083, 0.1698, 0.6429], ["O", 0.106, 0.4947, 0.8753], ["O", 0.1882, 0.3508, 0.6337], ["Hf", 0.0974, 0.6179, 0.5293], ["O", 0.2435, 0.4637, 0.8128], ["O", 0.5755, 0.2247, 0.9584], ["O", 0.7837, 0.0851, 0.5422], ["O", 0.0744, 0.0333, 0.4811], ["O", 0.5741, 0.998, 0.8866], ["O", 0.2071, 0.7637, 0.5072], ["O", 0.8731, 0.0257, 0.6203], ["Hf", 0.1375, 0.1089, 0.5318], ["O", 0.9663, 0.7053, 0.5636], ["O", 0.1859, 0.2707, 0.7082], ["Hf", 0.1535, 0.6197, 0.8293], ["O", 0.1239, 0.6035, 0.4628], ["O", 0.5199, 0.0309, 0.7191], ["Hf", 0.0501, 0.3861, 0.6794], ["O", 0.918, 0.78, 0.7251], ["Hf", 0.3465, 0.668, 0.7344], ["O", 0.3856, 0.3733, 0.4653], ["O", 0.2185, 0.4496, 0.9499], ["Hf", 0.157, 0.1101, 0.7494], ["O", 0.5309, 0.6095, 0.7194], ["Hf", 0.2383, 0.5141, 0.6109], ["Hf", 0.0823, 0.353, 0.8381], ["O", 0.6893, 0.464, 0.8797], ["Hf", 0.5469, 0.4107, 0.8484], ["O", 0.1469, 0.2666, 0.7877], ["Hf", 0.6515, 0.9645, 0.827], ["O", 0.5209, 0.5568, 0.8145], ["O", 0.8227, 0.9858, 0.7157], ["O", 0.2622, 0.9464, 0.7397], ["O", 0.6236, 0.6298, 0.9832], ["O", 0.4758, 0.8381, 0.9555], ["Hf", 0.8299, 0.4218, 0.9125], ["O", 0.9041, 0.3736, 0.8516], ["O", 0.4191, 0.389, 0.8889], ["O", 0.2087, 0.6839, 0.5883], ["O", 0.8254, 0.2205, 0.906], ["O", 0.8866, 0.8714, 0.4632], ["O", 0.8843, 0.8821, 0.9893], ["P", 0.827, 0.8697, 0.7406], ["Hf", 0.7535, 0.5341, 0.5062], ["Hf", 0.7636, 0.3028, 0.6284], ["O", 0.9599, 0.5274, 0.7114], ["O", 0.8046, 0.0366, 0.8515], ["O", 0.8463, 0.8933, 0.7884], ["Hf", 0.888, 0.4604, 0.7648], ["O", 0.5858, 0.4863, 0.4959], ["O", 0.1377, 0.0545, 0.682], ["O", 0.6491, 0.418, 0.6515], ["O", 0.6263, 0.1219, 0.4631], ["Hf", 0.1434, 0.8518, 0.898], ["O", 0.1837, 0.7099, 0.7077], ["O", 0.9514, 0.5289, 0.504], ["Hf", 0.3159, 0.2998, 0.9245]]}, "structure_after_r2scan": {"lattice_angstrom": [[11.229, 0.0, 0.0], [0.0, 11.229, 0.0], [0.0, 0.0, 31.595]], "sites_fractional": [["Ge", 0.99, 0.9729, 0.4381], ["Ge", 0.2665, 0.2802, 0.447], ["Ge", 0.9645, 0.5008, 0.4435], ["Ge", 0.2188, 0.7256, 0.4477], ["Ge", 0.523, 0.0243, 0.4377], ["Ge", 0.7326, 0.2227, 0.4397], ["Ge", 0.4997, 0.47, 0.4464], ["Ge", 0.7777, 0.7768, 0.4381], ["Ge", 0.3672, 0.1323, 0.4005], ["Ge", 0.3804, 0.6223, 0.4072], ["Ge", 0.8765, 0.1167, 0.3975], ["Ge", 0.8774, 0.6341, 0.3932], ["Si", 0.115, 0.3808, 0.4048], ["Si", 0.1317, 0.8689, 0.3975], ["Si", 0.6369, 0.3757, 0.3994], ["Si", 0.6308, 0.8814, 0.3973], ["Si", 0.2514, 0.9996, 0.3562], ["Si", 0.2464, 0.5012, 0.3596], ["Si", 0.7506, 0.9994, 0.3533], ["Si", 0.7507, 0.5012, 0.3545], ["Ge", 0.0037, 0.2524, 0.3569], ["Ge", 0.0073, 0.755, 0.3521], ["Ge", 0.5036, 0.2541, 0.356], ["Ge", 0.4999, 0.7499, 0.3579], ["Ge", 0.1264, 0.1236, 0.311], ["Ge", 0.3736, 0.3764, 0.311], ["Ge", 0.1264, 0.6236, 0.311], ["Ge", 0.3736, 0.8764, 0.311], ["Ge", 0.6264, 0.1236, 0.311], ["Ge", 0.8736, 0.3764, 0.311], ["Ge", 0.6264, 0.6236, 0.311], ["Ge", 0.8736, 0.8764, 0.311], ["Ge", 0.0014, 0.9986, 0.2656], ["Ge", 0.2486, 0.2514, 0.2656], ["Ge", 0.0014, 0.4986, 0.2656], ["Ge", 0.2486, 0.7514, 0.2656], ["Ge", 0.5014, 0.9986, 0.2656], ["Ge", 0.7486, 0.2514, 0.2656], ["Ge", 0.5014, 0.4986, 0.2656], ["Ge", 0.7486, 0.7514, 0.2656], ["Ge", 0.3736, 0.1236, 0.2211], ["Ge", 0.3736, 0.6236, 0.2211], ["Ge", 0.8736, 0.1236, 0.2211], ["Ge", 0.8736, 0.6236, 0.2211], ["Si", 0.1264, 0.3764, 0.2211], ["Si", 0.1264, 0.8764, 0.2211], ["Si", 0.6264, 0.3764, 0.2211], ["Si", 0.6264, 0.8764, 0.2211], ["Si", 0.2486, 0.9986, 0.1777], ["Si", 0.2486, 0.4986, 0.1777], ["Si", 0.7486, 0.9986, 0.1777], ["Si", 0.7486, 0.4986, 0.1777], ["Ge", 0.0014, 0.2514, 0.1777], ["Ge", 0.0014, 0.7514, 0.1777], ["Ge", 0.5014, 0.2514, 0.1777], ["Ge", 0.5014, 0.7514, 0.1777], ["Ge", 0.1264, 0.1236, 0.1333], ["Ge", 0.3736, 0.3764, 0.1333], ["Ge", 0.1264, 0.6236, 0.1333], ["Ge", 0.3736, 0.8764, 0.1333], ["Ge", 0.6264, 0.1236, 0.1333], ["Ge", 0.8736, 0.3764, 0.1333], ["Ge", 0.6264, 0.6236, 0.1333], ["Ge", 0.8736, 0.8764, 0.1333], ["Ge", 0.9969, 0.0034, 0.0878], ["Ge", 0.2559, 0.2408, 0.0876], ["Ge", 0.0005, 0.4993, 0.0858], ["Ge", 0.2483, 0.7509, 0.0844], ["Ge", 0.4996, 0.9971, 0.0866], ["Ge", 0.7479, 0.2537, 0.0882], ["Ge", 0.4899, 0.5101, 0.091], ["Ge", 0.7548, 0.7463, 0.0881], ["Ge", 0.3718, 0.1122, 0.0367], ["Ge", 0.3681, 0.6164, 0.0385], ["Ge", 0.8634, 0.1205, 0.0417], ["Ge", 0.8737, 0.6239, 0.0379], ["Si", 0.1351, 0.3707, 0.0467], ["Si", 0.1209, 0.8849, 0.0418], ["Si", 0.6205, 0.392, 0.0519], ["Si", 0.6309, 0.8726, 0.0464], ["Si", 0.2088, 0.0173, 0.9918], ["Si", 0.2482, 0.4743, 0.997], ["Si", 0.7601, 0.9724, 0.0002], ["Si", 0.7042, 0.5298, 0.0049], ["Ge", 0.0164, 0.237, 0.0053], ["Ge", 0.9808, 0.7828, 0.9966], ["Ge", 0.4969, 0.2748, 0.0075], ["Ge", 0.5141, 0.745, 0.0016], ["O", 0.4085, 0.1243, 0.9223], ["O", 0.9353, 0.5445, 0.9274], ["Hf", 0.2269, 0.8737, 0.6784], ["Hf", 0.105, 0.5804, 0.9301], ["O", 0.7726, 0.594, 0.5659], ["Hf", 0.9838, 0.9808, 0.8209], ["Hf", 0.0093, 0.679, 0.6742], ["O", 0.2646, 0.7164, 0.7903], ["O", 0.9712, 0.2942, 0.9545], ["P", 0.842, 0.2056, 0.5326], ["Hf", 0.563, 0.1346, 0.664], ["Hf", 0.7156, 0.9903, 0.5897], ["O", 0.8741, 0.673, 0.6313], ["Hf", 0.2479, 0.8425, 0.5648], ["O", 0.776, 0.8163, 0.5812], ["P", 0.4484, 0.95, 0.5308], ["Hf", 0.414, 0.9453, 0.9145], ["O", 0.4684, 0.0093, 0.8031], ["O", 0.1654, 0.0017, 0.8041], ["O", 0.3986, 0.5004, 0.637], ["O", 0.4618, 0.791, 0.76], ["O", 0.3928, 0.7872, 0.6822], ["O", 0.6199, 0.2004, 0.8533], ["O", 0.0926, 0.9397, 0.561], ["O", 0.0587, 0.8057, 0.8397], ["O", 0.4231, 0.8243, 0.5482], ["Hf", 0.0169, 0.1712, 0.9061], ["O", 0.8135, 0.2548, 0.4882], ["O", 0.2695, 0.9258, 0.6212], ["O", 0.7295, 0.6968, 0.4827], ["Hf", 0.6272, 0.1408, 0.9182], ["Hf", 0.8279, 0.164, 0.7379], ["O", 0.3678, 0.3563, 0.9859], ["O", 0.142, 0.1368, 0.5974], ["O", 0.8023, 0.4569, 0.4488], ["O", 0.9371, 0.3085, 0.7236], ["O", 0.2422, 0.948, 0.947], ["Hf", 0.805, 0.2262, 0.8444], ["Hf", 0.5461, 0.865, 0.6988], ["O", 0.6787, 0.1036, 0.7736], ["O", 0.796, 0.3025, 0.5633], ["O", 0.8063, 0.3034, 0.7867], ["O", 0.3241, 0.0131, 0.5361], ["O", 0.2011, 0.6863, 0.8873], ["O", 0.6974, 0.8115, 0.7321], ["O", 0.6794, 0.0308, 0.9636], ["Hf", 0.2977, 0.348, 0.7624], ["O", 0.6092, 0.9507, 0.6471], ["O", 0.9804, 0.0814, 0.7627], ["O", 0.7333, 0.2037, 0.6858], ["O", 0.4626, 0.3163, 0.7942], ["O", 0.553, 0.0028, 0.5541], ["Hf", 0.6146, 0.6677, 0.7786], ["O", 0.0292, 0.9961, 0.8907], ["O", 0.3287, 0.1623, 0.7552], ["O", 0.9768, 0.193, 0.5371], ["O", 0.2219, 0.2297, 0.4968], ["Hf", 0.3201, 0.8987, 0.7973], ["P", 0.8458, 0.6977, 0.584], ["O", 0.7575, 0.5703, 0.7658], ["O", 0.5096, 0.2778, 0.7094], ["O", 0.0495, 0.7647, 0.9439], ["O", 0.6436, 0.8041, 0.8184], ["O", 0.9337, 0.3267, 0.639], ["O", 0.062, 0.8406, 0.6509], ["O", 0.7377, 0.4357, 0.9688], ["Hf", 0.5042, 0.1582, 0.7641], ["O", 0.0079, 0.5027, 0.8047], ["O", 0.0972, 0.5452, 0.6445], ["O", 0.3359, 0.4843, 0.7234], ["O", 0.1557, 0.5932, 0.9911], ["O", 0.1793, 0.4804, 0.5493], ["Hf", 0.5039, 0.4534, 0.6827], ["Hf", 0.2386, 0.1885, 0.6466], ["O", 0.6591, 0.1583, 0.6113], ["O", 0.4724, 0.9373, 0.4827], ["O", 0.1764, 0.2485, 0.8895], ["Hf", 0.0411, 0.9949, 0.618], ["O", 0.9909, 0.1625, 0.841], ["O", 0.1153, 0.125, 0.9743], ["O", 0.3093, 0.8948, 0.8661], ["O", 0.4076, 0.1701, 0.6395], ["O", 0.1269, 0.4922, 0.8735], ["O", 0.192, 0.3509, 0.6316], ["Hf", 0.095, 0.6159, 0.5257], ["O", 0.2373, 0.465, 0.8058], ["O", 0.5644, 0.2615, 0.9566], ["O", 0.7818, 0.0852, 0.5394], ["O", 0.0765, 0.031, 0.479], ["O", 0.5736, 0.9807, 0.8862], ["O", 0.2055, 0.7618, 0.5042], ["O", 0.8734, 0.0296, 0.6171], ["Hf", 0.1373, 0.1098, 0.529], ["O", 0.9652, 0.7052, 0.5601], ["O", 0.1812, 0.27, 0.7057], ["Hf", 0.1465, 0.6223, 0.8287], ["O", 0.1216, 0.6022, 0.4594], ["O", 0.5095, 0.0286, 0.7151], ["Hf", 0.0509, 0.3867, 0.6771], ["O", 0.9122, 0.7759, 0.717], ["Hf", 0.3446, 0.666, 0.7315], ["O", 0.3843, 0.3741, 0.463], ["O", 0.2171, 0.4339, 0.9461], ["Hf", 0.1564, 0.1048, 0.7468], ["O", 0.5296, 0.6047, 0.719], ["Hf", 0.2387, 0.5126, 0.6069], ["Hf", 0.0977, 0.3496, 0.8372], ["O", 0.7216, 0.3985, 0.8705], ["Hf", 0.5546, 0.3922, 0.8441], ["O", 0.1488, 0.2615, 0.7853], ["Hf", 0.6428, 0.9735, 0.8263], ["O", 0.5451, 0.5493, 0.817], ["O", 0.8223, 0.9851, 0.7127], ["O", 0.2604, 0.9402, 0.7374], ["O", 0.6194, 0.6321, 0.9845], ["O", 0.4657, 0.8239, 0.9555], ["Hf", 0.8401, 0.4028, 0.9211], ["O", 0.9461, 0.3368, 0.8727], ["O", 0.428, 0.382, 0.8859], ["O", 0.2081, 0.6835, 0.5857], ["O", 0.8052, 0.1939, 0.9104], ["O", 0.8878, 0.8708, 0.4614], ["O", 0.866, 0.8885, 0.9814], ["P", 0.8281, 0.8666, 0.7361], ["Hf", 0.7491, 0.5369, 0.5032], ["Hf", 0.7645, 0.2999, 0.6282], ["O", 0.9791, 0.5299, 0.7121], ["O", 0.8074, 0.0379, 0.8413], ["O", 0.8604, 0.8812, 0.7829], ["Hf", 0.8884, 0.4587, 0.7616], ["O", 0.5814, 0.4911, 0.4935], ["O", 0.1405, 0.0528, 0.679], ["O", 0.6496, 0.4165, 0.6497], ["O", 0.6209, 0.1279, 0.4614], ["Hf", 0.1387, 0.8538, 0.8964], ["O", 0.1844, 0.7077, 0.7033], ["O", 0.9488, 0.5292, 0.5007], ["Hf", 0.3298, 0.2942, 0.9238]]}, "definitions": "The barrier for holes is the channel's valence edge less the insulator's, and that for electrons is the insulator's conduction edge less the channel's. By our own rule, the glass's valence edge passes over one filled level for every 20 anions, which in oxides usually puts it 0.2 to 0.7 eV under the highest, and with nitrogen can put it further. Its conduction edge passes over up to as many empty levels that are spread over fewer than ten atoms.", "run_times": ["r²SCAN and HSE06 on the channel's crystal in our DFT code (8 atoms): 227 s on 16 vCPUs (AMD EPYC).", "melt, quench and vibrations of the glass with PET-MAD, 6 runs (110 atoms): 2,249 to 2,726 s each on 4 vCPUs (AMD EPYC).", "r²SCAN relaxation of the glass in our DFT code, 6 runs (110 atoms): 255 to 842 s each on 16 vCPUs (AMD EPYC).", "levels of the glass in our DFT code, once with HSE06 and twice with dielectric-dependent PBE0, 6 runs (110 atoms): 584 to 987 s each on 16 vCPUs (AMD EPYC, Intel Xeon).", "melt and quench of the insulator on the channel with PET-MAD, 10 runs (226 atoms): 733 to 3,907 s each on 16 vCPUs (AMD EPYC, Intel Xeon).", "r²SCAN relaxation of the stack in our DFT code, 10 runs (226 atoms): 285 to 1,036 s each on 16 vCPUs (AMD EPYC, Intel Xeon)."]}